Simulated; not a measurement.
{"material": "A free film of monoclinic (P2₁/c) HfO2 with (-111) faces, 10 layers of cations thick, at its crystal's own lattice, bare", "series": ["A free film of monoclinic (P2₁/c) HfO2 with (-111) faces, at its crystal's own lattice, bare. What changes is the thickness.", "A free film of a compound in the phase monoclinic (P2₁/c) with (-111) faces, 10 layers of cations thick, at its crystal's own lattice, bare. What changes is the compound.", "A free film of HfO2 with faces that come from the fluorite cube's {111}, 10 layers of cations thick, at its crystal's own lattice, bare. What changes is the phase and its face."], "method": "Plane-wave PAW DFT in VASP 6.6.1, with static nuclei and a 600 eV cutoff, on a neutral periodic film of Hf40O80 with 14 Å of vacuum and a dipole correction. It was cut from the crystal's r²SCAN+rVV10 structure (indexed on a cell of 5.087, 5.183 and 5.249 Å at 90.0°, 99.3° and 90.0°), with a face of 6.693 × 7.262 Å at 63.7°. Energies are on a 1×2 k-mesh that is shifted off Γ. Levels are on a 2×2 one with Γ, which can miss a band's edge, and so are HSE06's energies, as differences from r²SCAN+rVV10's. One-shot HSE06 is HSE06's energy and levels on r²SCAN+rVV10's orbitals, without self-consistency. There is no vibrational energy, substrate or electrode. The learned potential PET-MAD, with an electrostatic term of ours, relaxed 255 arrangements of a face on 1 cut between the layers of cations, with the inside held, and then 10 whole films. It also relaxed 3 starts made from the forms that like films take at another thickness or strain, in a smaller cell or in a like compound. With steps from PET-MAD, r²SCAN+rVV10 relaxed 1 structure. No larger cell was searched, and no other phase unless this film or a like one fell into it. Every atom was free, with no symmetry. The other functionals' values are single points on that structure and on its crystal's. By our own marks, a film keeps its phase if at most a twentieth of its middle layers' bonds break, as few are new, and as vectors they lie within 0.42 Å of the crystal's on average. A bond that moves by over 1.2 Å counts as broken.", "known_errors": ["r²SCAN+rVV10's bare surface energies, as means over Wulff shapes, against 17 measured on oxides, nearly all by calorimetry on powders: 28% off on average (our mark is 25%), and 7 are too large in size; the changes between them are 79% off (mark 50%), and 37 of 49 go the right way. This missed our marks. The measurements disagree too: monoclinic ZrO2 has 3.45 J/m² by its heat of solution (Radha et al., 2009), and 1.93 by that of adsorbing water (Drazin and Castro, 2015).", "r²SCAN+rVV10's shifts of the outer atoms, against 18 from diffraction on TiO2, Al2O3, MgO and ZnO: 64% off on average (our mark is 40%), and 12 are too large in size; 16 of 18 have the right sign. This missed our marks.", "The crystals' ionisation energies in HSE06, one-shot or self-consistent, against 9 from photoemission on oxides and GaN: 7% off on average (our mark is 10%), and 3 are too large in size; the changes between them are 71% off (mark 50%), and 24 of 27 go the right way. This missed our marks.", "A search with twice the effort, from another seed, found a lower form, by over 0.02 J/m², in 0 of 40 bare films that keep their phase. The largest gain was 0.00 J/m², or 0% of their mean surface energy.", "The records give the forms so found, but a film with no such start may have missed as much.", "In PBEsol, Quantum ESPRESSO's energies for each area differ from VASP's by 1.1% on average, in 82 of our bare films.", "On average over the 348 of our bare HfO2 films that had both, one-shot HSE06 differs from self-consistent HSE06 by 0.3% in the energy for each area, +0.05 eV (+0.6%) in the ionisation energy and +0.13 eV (+2.5%) in the gap.", "Another code, our DFT code, with its own PAW files, puts the polar, antipolar and tetragonal crystals' r²SCAN+rVV10 energies over the monoclinic's within 2.1 meV per cation of VASP's, and within 3.5%."], "thickness_at_the_crystal's_density_nm": 3.14, "r²SCAN+rVV10_phase": "Of the 134 bonds that its middle has as cut, it has broken 0, and it has made 0 new. As vectors they lie 0.01 Å from the crystal's. The coordination there is 6.8. So it keeps its phase.", "energies": {"about": "The film's energy over that of its crystal, for the area of its two faces, so it's their mean.", "surface_energy_J_per_m2": {"r²SCAN+rVV10": 1.503, "r²SCAN": 1.257, "PBEsol": 1.174, "LDA": 1.395, "one-shot HSE06": 1.123, "spread_as_percent_of_the_main_value": 25}, "the_compound's_usual_phase": "monoclinic (P2₁/c)", "the_film's_energy_over_that_phase's_crystal_meV_per_cation": {"r²SCAN+rVV10": 204.3, "r²SCAN": 170.9, "PBEsol": 159.7, "LDA": 189.7, "one-shot HSE06": 152.7}}, "r²SCAN+rVV10_stress": {"about": "The film's stress beyond its crystal's, as the mean of its two faces. It's positive where a face would shrink, and x is along the cell's first axis.", "surface_stress_N_per_m": {"xx": 3.99, "yy": 2.47, "xy": 0.1}}, "levels_eV": {"the_top's_vacuum_over_the_bottom's": {"r²SCAN+rVV10": 0.0, "r²SCAN": 0.0, "PBEsol": 0.0, "LDA": 0.0}, "about_the_edges": "Against the vacuum beside each face. The film's own edges are its last filled and first empty levels, wherever in the film they lie. The crystal's edges are those of the bulk, placed by the mean potential at the middle layers' cations, so they leave out surface states and confinement.", "the_film's_own_edges": {"r²SCAN+rVV10": {"top": {"ionisation_energy": 6.85, "electron_affinity": 2.72}, "bottom": {"ionisation_energy": 6.85, "electron_affinity": 2.72}, "gap": 4.13}, "one-shot HSE06": {"top": {"ionisation_energy": 7.6, "electron_affinity": 2.25}, "bottom": {"ionisation_energy": 7.6, "electron_affinity": 2.25}, "gap": 5.35}}, "the_crystal's_edges": {"r²SCAN+rVV10": {"top": {"ionisation_energy": 7.3, "electron_affinity": 2.74}, "bottom": {"ionisation_energy": 7.3, "electron_affinity": 2.74}, "gap": 4.56}, "one-shot HSE06": {"top": {"ionisation_energy": 8.03, "electron_affinity": 2.28}, "bottom": {"ionisation_energy": 8.03, "electron_affinity": 2.28}, "gap": 5.75}}}, "r²SCAN+rVV10_structure": {"about": "Coordinations are Hoppe's effective ones, with their weighted bond lengths. An anion's charge is Bader's, with its hydrogens'. A face's anions are those down to 1.2 Å under its outer layer of cations.", "space_group_within_0.05_A": "P-1", "its_cut_leaves_two_like_faces": true, "the_crystal": {"coordination": 6.8, "bond_A": 2.125, "bader_charge_e": 2.65, "anions": ["4 O on 3 cations at 2.08 Å, -1.30 e", "4 O on 4 cations at 2.19 Å, -1.35 e"]}, "layers_of_cations_from_the_top": {"coordination": [5.8, 6.8, 6.8, 6.8, 6.8, 6.8, 6.8, 6.8, 6.8, 5.8], "bond_A": [2.106, 2.125, 2.125, 2.125, 2.125, 2.125, 2.125, 2.125, 2.125, 2.106], "bader_charge_e": [2.62, 2.66, 2.65, 2.66, 2.66, 2.66, 2.66, 2.65, 2.66, 2.62]}, "spacings_between_them_A": [3.151, 3.14, 3.139, 3.138, 3.138, 3.138, 3.14, 3.14, 3.151], "their_changes_from_the_crystal's_percent": [0.5, 0.1, 0.1, 0.1, 0.1, 0.1, 0.1, 0.2, 0.5], "each_face's_anions_and_any_foreign_ones_inside": {"top": ["1 O on 2 cations at 1.97 Å, -1.21 e", "4 O on 3 cations at 2.13 Å, -1.33 e", "2 O on 4 cations at 2.18 Å, -1.35 e"], "bottom": ["1 O on 2 cations at 1.97 Å, -1.21 e", "4 O on 3 cations at 2.13 Å, -1.33 e", "2 O on 4 cations at 2.18 Å, -1.35 e"]}, "cell_A": [[6.693, 0.0, 0.0], [3.221, 6.509, 0.0], [0.0, 0.0, 44.7]], "fractional_positions": {"O": "0.2564 0.3823 0.8438; 0.6353 0.5128 0.8340; 0.1687 0.0265 0.8315; 0.8689 0.6927 0.8236; 0.6013 0.0553 0.8175; 0.2778 0.6991 0.8004; 0.8320 0.2248 0.7957; 0.1837 0.3553 0.7881; 0.5742 0.7650 0.7741; 0.9326 0.8771 0.7656; 0.4870 0.4032 0.7604; 0.1734 0.0496 0.7507; 0.8945 0.4279 0.7406; 0.5801 0.0719 0.7312; 0.1357 0.6005 0.7263; 0.4974 0.7205 0.7183; 0.8800 0.1219 0.7033; 0.2364 0.2475 0.6950; 0.7952 0.7720 0.6900; 0.4778 0.4197 0.6808; 0.2009 0.7940 0.6704; 0.8836 0.4414 0.6610; 0.4422 0.9664 0.6563; 0.7975 0.0923 0.6478; 0.1858 0.4882 0.6330; 0.5409 0.6139 0.6247; 0.0996 0.1393 0.6199; 0.7827 0.7865 0.6108; 0.5049 0.1611 0.5999; 0.1880 0.8083 0.5908; 0.7468 0.3335 0.5859; 0.1018 0.4598 0.5776; 0.4906 0.8545 0.5629; 0.8455 0.9808 0.5545; 0.4043 0.5061 0.5496; 0.0873 0.1534 0.5406; 0.8096 0.5278 0.5297; 0.4927 0.1751 0.5206; 0.0514 0.7004 0.5158; 0.4062 0.8269 0.5074; 0.7954 0.2210 0.4926; 0.1502 0.3475 0.4843; 0.7090 0.8729 0.4795; 0.3921 0.5201 0.4704; 0.1143 0.8945 0.4595; 0.7972 0.5419 0.4504; 0.3561 0.0671 0.4455; 0.7110 0.1934 0.4371; 0.0997 0.5881 0.4225; 0.4547 0.7144 0.4141; 0.0135 0.2397 0.4092; 0.6966 0.8868 0.4001; 0.4188 0.2614 0.3893; 0.1019 0.9088 0.3801; 0.6606 0.4340 0.3753; 0.0157 0.5597 0.3670; 0.4039 0.9557 0.3522; 0.7591 0.0816 0.3438; 0.3178 0.6067 0.3391; 0.0005 0.2539 0.3296; 0.7236 0.6283 0.3193; 0.4061 0.2761 0.3100; 0.9650 0.8006 0.3051; 0.3215 0.9259 0.2967; 0.7036 0.3281 0.2818; 0.0654 0.4478 0.2737; 0.6211 0.9764 0.2688; 0.3066 0.6203 0.2594; 0.0277 0.9988 0.2494; 0.7141 0.6452 0.2396; 0.2684 0.1713 0.2344; 0.6270 0.2832 0.2259; 0.0169 0.6938 0.2119; 0.3689 0.8239 0.2043; 0.9232 0.3496 0.1996; 0.5995 0.9934 0.1825; 0.3320 0.3562 0.1764; 0.0322 0.0222 0.1685; 0.5657 0.5359 0.1660; 0.9446 0.6663 0.1562", "Hf": "0.0009 0.3683 0.8240; 0.5148 0.8116 0.8179; 0.4639 0.3709 0.8118; 0.9541 0.9204 0.8115; 0.2964 0.7357 0.7534; 0.8144 0.1921 0.7483; 0.2516 0.2892 0.7438; 0.7769 0.7381 0.7377; 0.5984 0.1081 0.6834; 0.1234 0.5549 0.6774; 0.5559 0.6584 0.6735; 0.0800 0.1060 0.6680; 0.9024 0.4745 0.6131; 0.4274 0.9223 0.6073; 0.8602 0.0254 0.6034; 0.3855 0.4729 0.5975; 0.2069 0.8416 0.5429; 0.7322 0.2889 0.5370; 0.1648 0.3922 0.5332; 0.6900 0.8396 0.5274; 0.5116 0.2083 0.4727; 0.0368 0.6557 0.4669; 0.4694 0.7591 0.4630; 0.9947 0.2063 0.4571; 0.8160 0.5750 0.4025; 0.3414 0.0226 0.3966; 0.7741 0.1256 0.3927; 0.2991 0.5734 0.3870; 0.1214 0.9420 0.3321; 0.6455 0.3897 0.3265; 0.0780 0.4932 0.3226; 0.6030 0.9399 0.3166; 0.4243 0.3102 0.2623; 0.9496 0.7591 0.2562; 0.3866 0.8563 0.2517; 0.9046 0.3127 0.2466; 0.2469 0.1283 0.1885; 0.7371 0.6779 0.1882; 0.6861 0.2372 0.1821; 0.2000 0.6805 0.1761"}}, "run_times": ["a crystal's r²SCAN+rVV10 relaxation in VASP, with steps from PET-MAD (12 atoms): 473 s on 16 vCPUs (AMD EPYC).", "a search of the faces with the learned potential PET-MAD, 2 runs (120 atoms): 368 to 484 s each on 16 vCPUs (AMD EPYC, Intel Xeon).", "a film's r²SCAN+rVV10 relaxation in VASP, with steps from PET-MAD, 2 runs (120 atoms): 1,027 to 2,124 s each on 32 vCPUs (AMD EPYC).", "relaxations with the learned potential PET-MAD (120 atoms): 98 s on 8 vCPUs (AMD EPYC).", "a film's single points in VASP, in r²SCAN+rVV10, r²SCAN, PBEsol and the LDA, with Bader's charges by critic2 (120 atoms): 2,603 s on 32 vCPUs (AMD EPYC).", "a film's one-shot HSE06 single point in VASP, after one in r²SCAN+rVV10 (120 atoms): 3,878 s on 32 vCPUs (AMD EPYC).", "a crystal's single points in VASP, in r²SCAN+rVV10, r²SCAN, PBEsol and the LDA, with Bader's charges by critic2 (12 atoms): 213 s on 8 vCPUs (AMD EPYC).", "a crystal's one-shot HSE06 single point in VASP, after one in r²SCAN+rVV10, 2 runs (12 atoms): 135 to 283 s each on 8 vCPUs (AMD EPYC).", "a crystal's single points in VASP, in r²SCAN+rVV10, r²SCAN, PBEsol and the LDA, with Bader's charges by critic2 (12 atoms): 176 s on 16 vCPUs (AMD EPYC)."]}